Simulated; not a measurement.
{"title": "Selective deposition: binding and first reactions of HfCl₄ [hafnium tetrachloride] on amorphous WO₃ with 4.1 OH per nm² (a model of tungsten's native oxide)", "notation": "A star marks what is bound to the surface.", "series": [{"series": "Selective deposition: HfCl₄ [hafnium tetrachloride] on each surface", "what_changes": "the surface"}, {"series": "Selective deposition: each precursor on amorphous WO₃ with 4.1 OH per nm² (a model of tungsten's native oxide)", "what_changes": "the precursor"}], "method": {"slab": "The slab is a free film of fixed area, which a learned potential quenched from the melt, gave three split water molecules on top, and annealed. r²SCAN+rVV10 then relaxed it, and found no lower form in three anneals of 2 ps from 700 K. Its lower part is held, and its back is bare. For this record DFT relaxed all but the 41 held atoms of the slab's 105 (W₂₄H₆O₇₅), in a periodic cell of 13.00 by 13.00 Å at 120° (1.46 nm²) that is 30 Å high.", "dft": "Plane-wave PAW DFT, with a cutoff of 540 eV (around which the plane waves fade out), the Γ point alone, Gaussian smearing of 0.01 eV and a dipole correction. Each gas is one molecule in a box, at the same cutoff. Structures were converged on r²SCAN+rVV10's own forces, to 0.03 eV/Å unless a doubt says otherwise, by our optimiser, in which a learned potential only chooses the next point. Each energy is then a single point with a search for lower electronic states, magnetic ones included. The values in HSE06-D3(BJ), optB88-vdW, rev-vdW-DF2 and ωB97M-V are such single points on r²SCAN+rVV10's structures, and not those methods' own minima or saddles.", "search_for_poses": "Poses of the whole molecule were proposed by the learned potential PET-MAD-S 1.6.0 and another learned potential, from 208 starts and by brief heating. DFT relaxed 6 of the lowest. The bound state is the lowest that stayed whole, of those and of the reactions' own starts, and a lower one may exist.", "search_for_reactions": "The sorts of reaction were chosen by rule, from the molecule's groups and the face's sites. Each was searched with the potential PET-MAD (PET-MAD-S 1.6, learned from r²SCAN without spin), with D3(BJ) added, from many docked starts at a few sites of each kind and from the lowest poses, by climbing from half-made bonds and by driving them. A second search with a learned potential proposed further paths. DFT followed the likeliest paths of the likeliest sorts, going by their tops and by how firmly their products are held. A product is its own path's, and a lower one may lie at another site. A saddle has a negative curvature in DFT, and was followed down on both sides. No barrier was searched for between the gas, the bound state and a path's own start. A lower path, or another reaction altogether, may exist.", "warnings": "The optimiser's points go through the program's interface for dynamics, which can warn of a trajectory's energy whenever the search jumps to an unrelated structure. A real change of electronic state at a given structure shows against its single point, and is then listed as a doubt.", "states": "All of these are r²SCAN+rVV10's, unless a key names another method. An atom's number is its place in the cell, and a bonded neighbour is any atom within about 1.3 times the sum of the covalent radii, which at a saddle can be a mere contact. Energies count from the surface before the step, with any arriving gas far away. An imaginary wavenumber is from DFT's curvature along a direction that the optimiser's model gave, so its size is a lower limit. A slab's gap and edges are those of the whole thin slab at its k-points, surface states and underside included, so they aren't the material's own. Where a molecule has no bound empty level, its LUMO is a state of its box. The dipole is the whole cell's, and is positive where its positive end is on top. Lists of vibrations hold the other atoms still, and so can give a smaller imaginary one. Positions are those of the molecule and the atoms that hold it, with the vacuum along +z."}, "known_errors": ["This method's transition states missed our check against measurements: r²SCAN+rVV10 put 18 of 19, mostly of small molecules on silicon and metals, lower against the gas than experiments do, and was off by 0.38 eV on average (76% of their mean size, or 3.7 decades in a rate at 250 °C), and rev-vdW-DF2 by 0.30 eV (59%). A second check judged r²SCAN+rVV10's mean errors by pass marks that we fixed beforehand. Its measurements are mostly of small molecules, and its desorptions mostly of weakly bound ones, near 200 K. The 55 free-energy barriers to desorption from metals were 22% off, mostly too high, which passes, but is no better than guessing one value for all (rev-vdW-DF2 was 30% off, mostly too low, and misses). Without Au and Ag r²SCAN+rVV10's error is 32%, which would miss. The 31 on bare oxides and graphite were 18% off, which passes (rev-vdW-DF2 was 29% off, and misses). The 20 prefactors of desorption were 1.5 decades off, mostly too high, which only just passes, but is no better than guessing one value for all. The 16 free-energy barriers to a first reaction on metals were 26% off, mostly too low, which misses (rev-vdW-DF2 was 26% off, mostly too low, and misses). The 14 free-energy barriers to a layer's decomposition on metals were 51% off, mostly too high, which misses, and is no better than guessing one value for all (rev-vdW-DF2 was 50% off, and misses). The worst was four times too high, in a perfect layer that left its fragments no free site, and 3 more layers gave no value. The 10 chances that a precursor reacts at a collision were 4.2 decades off, too high in 8, which misses, and is no better than guessing one value for all (rev-vdW-DF2 was 4.0 decades off, too high in 8, and misses). About half of those references are our estimates from the dose that saturates a face, whereas the calculation is for its best site. The 12 chances that H₂ or CH₄ reacts at a collision with a metal were 1.6 decades off, too high in 12, which passes (rev-vdW-DF2 was 1.0 decades off, too high in 10, and passes). The 43 full layers' densities were 27% off, which misses. On metals the outcome was right for 42 of 43 molecules that react on heating, and 18 of 27 that leave whole, which misses. Another 5 of its slowest cases hadn't ended. No rate was checked for a precursor of Mo, Ru or Hf, on a native oxide, or for any precursor on a layer.", "In r²SCAN+rVV10, 39 bound states moved by 0.02 eV on average (1% of the binding), and by 0.2 eV at most. The tops of 34 fastest reactions moved by 0.11 eV (11% of the barrier): four were lower by 0.1 to 0.5 eV, and three were higher, the worst by 0.8 and 1.2 eV. Once a slower reaction's top fell by 0.5 eV, which made it the fastest. Both searches share their potentials and their rules for sites, so they can miss the same path.", "Outside the rates, energies are electronic ones, extrapolated to no smearing, with no zero-point, thermal or entropy terms and no spin–orbit coupling. They hold for this slab and coverage, and the slab's size wasn't varied for this case.", "The face is one ideal slab, without steps, defects or impurities other than any that its description names, and it carries one such molecule in each cell.", "These are calculated steps on ideal slabs, and no forecast of whether or where a film grows, even where the methods agree. A rule that we built on such steps called 22 of 50 published cases of selective deposition rightly (44%), where always saying “no selectivity” gets 25."], "doubts": ["This is one patch of 1.5 nm² of one glass, whose sites differ from each other and from other patches'. All of its W is W(VI), where a real native oxide has lower oxides and the metal beneath it, which can take or give electrons.", "Some of these results are doubtful; see the notes after them."], "binding": {"value": {"quantity": "adsorption energy, which is negative where it binds. With its sign turned it's the barrier to desorption, if none lies in the way of adsorption", "eV": {"r²SCAN+rVV10": -1.28, "HSE06-D3(BJ)": -1.38, "optB88-vdW": -1.22, "rev-vdW-DF2": -1.02, "ωB97M-V": -1.25}, "agreement": "The slab's 5 methods with dispersion agree on the sign, and span 0.36 eV, or 28% of r²SCAN+rVV10's value."}, "relaxed_poses_above_the_lowest_in_r²SCAN+rVV10_eV": "0.00, 0.01, 0.03, 0.11, 0.18, 0.40. These are the relaxations' own energies, before any search for a lower magnetic state.", "held_by": "2 bonds between its Hf and the face's O and 2 hydrogen bonds between its Cl and the face's H", "shortest_distances_Å": {"its Hf to the face's O": 2.19, "its Cl to the face's H": 1.98}, "its_most_stretched_bond": "Hf–Cl, by 7%", "states": {"the surface alone": {"bonded_neighbours_Å": {"O55": "W17 1.71", "O56": "H102 0.98, W73 1.86"}, "bader_charges_e": {"O55": -0.89, "O56": -1.12}, "gap_eV": {"r²SCAN+rVV10": 2.83, "HSE06-D3(BJ)": 3.83}, "band_edges_from_the_vacuum_eV": {"r²SCAN+rVV10": {"highest_filled": -8.19, "lowest_empty": -5.36}, "HSE06-D3(BJ)": {"highest_filled": -8.97, "lowest_empty": -5.14}}, "dipole_e_Å": 0.36}, "the free molecule": {"bonded_neighbours_Å": {"Hf106": "Cl110 2.30, Cl107 2.30, Cl109 2.30, Cl108 2.30"}, "bader_charges_e": {"Hf106": 2.39}, "homo_lumo_gap_eV": {"r²SCAN+rVV10": 5.88, "HSE06-D3(BJ)": 6.82}}, "the bound molecule": {"bonded_neighbours_Å": {"O55": "W17 1.74, Hf106 2.19", "O56": "H102 0.98, W73 1.97, Hf106 2.38", "Hf106": "O55 2.19, O56 2.38, Cl110 2.31, Cl108 2.36, Cl107 2.40, Cl109 2.47"}, "bader_charges_e": {"O55": -0.99, "O56": -1.24, "Hf106": 2.53, "sum over the atoms from the gas": 0.0}, "gap_eV": {"r²SCAN+rVV10": 1.77, "HSE06-D3(BJ)": 2.54}, "dipole_e_Å": -0.58}}, "vibrations": {"method": "r²SCAN+rVV10, harmonic, with imaginary wavenumbers written as negative", "moving_atoms": "H2Cl4HfO2", "zero_point_energy_less_the_reactants_eV": 0.01, "wavenumbers_per_cm": [3553, 3042, 953, 911, 782, 671, 585, 419, 379, 344, 328, 315, 303, 299, 269, 241, 164, 143, 125, 115, 107, 84, 80, 68, 54, 45, 25]}, "positions_Å": "W17 11.80 0.45 15.66; O55 11.48 0.99 17.28; O56 10.00 3.51 16.62; W73 10.16 3.66 14.67; H102 9.35 4.14 17.01; Hf106 10.74 2.53 18.66; Cl107 12.80 3.60 18.07; Cl108 9.53 4.39 19.45; Cl109 8.79 1.04 18.41; Cl110 11.47 1.56 20.62"}, "notes_on_the_binding": ["HSE06-D3(BJ)'s values are less sure, since the program warned of the surface alone and the bound molecule (dispersion reference change)."], "reactions": [{"sort": "exchange of its Cl with the face's O–H", "equation": "O–H* + HfCl₄ → O–HfCl₃* + HCl", "reacting_bonds": {"where_the_path's_search_began": "at an O atom bonded to one W, with the proton of a neighbour, an OH bonded to one W", "bonds_to_form": ["H102–Cl107", "Hf106–O55"], "bonds_to_break": ["O56–H102"], "bonds_free_to_break_or_stay": ["Hf106–Cl107"]}, "outcome": "One saddle was found on the path.", "values": [{"quantity": "barrier, from the bound molecule to the highest saddle", "eV": {"r²SCAN+rVV10": 0.46, "HSE06-D3(BJ)": 0.51, "optB88-vdW": 0.43, "rev-vdW-DF2": 0.42, "ωB97M-V": 0.53}, "agreement": "The slab's 5 methods with dispersion span 0.11 eV, or 24% of r²SCAN+rVV10's value."}, {"quantity": "energy of the highest saddle, from the reactants apart", "eV": {"r²SCAN+rVV10": -0.82, "HSE06-D3(BJ)": -0.86, "optB88-vdW": -0.79, "rev-vdW-DF2": -0.61, "ωB97M-V": -0.71}, "agreement": "The slab's 5 methods with dispersion agree on the sign, and span 0.25 eV, or 30% of r²SCAN+rVV10's value."}, {"quantity": "reaction energy with all the products on the surface, from the reactants apart", "eV": {"r²SCAN+rVV10": -1.03, "HSE06-D3(BJ)": -1.09, "optB88-vdW": -1.01, "rev-vdW-DF2": -0.81, "ωB97M-V": -1.02}, "agreement": "The slab's 5 methods with dispersion agree on the sign, and span 0.28 eV, or 27% of r²SCAN+rVV10's value."}, {"quantity": "reaction energy with the by-product in the gas, from the reactants apart", "eV": {"r²SCAN+rVV10": -0.73, "HSE06-D3(BJ)": -0.87, "optB88-vdW": -0.75, "rev-vdW-DF2": -0.61, "ωB97M-V": -0.77}, "agreement": "The slab's 5 methods with dispersion agree on the sign, and span 0.26 eV, or 36% of r²SCAN+rVV10's value."}, {"quantity": "desorption energy of the by-product, which includes the surface's relaxation afterwards, with no barrier searched for", "eV": {"r²SCAN+rVV10": 0.3, "HSE06-D3(BJ)": 0.22, "optB88-vdW": 0.26, "rev-vdW-DF2": 0.2, "ωB97M-V": 0.25}, "agreement": "The slab's 5 methods with dispersion agree on the sign, and span 0.10 eV, or 33% of r²SCAN+rVV10's value."}], "notes": ["HSE06-D3(BJ)'s values are less sure, since the program warned of the surface before the step, the path's start, the saddle, the path's end and the surface after the step (dispersion reference change)."], "states": [{"state": "the path's start", "is": "a minimum", "energy_eV": -1.18, "lengths_Å": {"H102–Cl107": 2.09, "Hf106–O55": 2.16, "O56–H102": 0.99, "Hf106–Cl107": 2.44}, "bonded_neighbours_Å": {"O55": "W17 1.75, Hf106 2.16", "O56": "H102 0.99, W73 1.92, Hf106 2.58", "H102": "O56 0.99", "Hf106": "O55 2.16, O56 2.58, Cl110 2.30, Cl108 2.33, Cl109 2.44, Cl107 2.44", "Cl107": "Hf106 2.44"}, "bader_charges_e": {"O55": -1.01, "O56": -1.19, "H102": 0.62, "Hf106": 2.51, "Cl107": -0.65, "sum over the atoms from the gas": 0.02}, "gap_eV": {"r²SCAN+rVV10": 2.05, "HSE06-D3(BJ)": 2.83}, "dipole_e_Å": -0.39, "other_bonds_since_the_reactants": "O56–Hf106 formed"}, {"state": "the saddle", "is": "a saddle", "energy_eV": -0.82, "lengths_Å": {"H102–Cl107": 1.41, "Hf106–O55": 2.14, "O56–H102": 1.43, "Hf106–Cl107": 2.73}, "angles_deg": {"O56–H102–Cl107": 150, "Hf106–Cl107–H102": 63, "Cl107–Hf106–O55": 84}, "imaginary_wavenumber_per_cm": 273, "bonded_neighbours_Å": {"O55": "W17 1.76, Hf106 2.14", "O56": "W73 1.85, Hf106 2.24", "H102": "Cl107 1.41", "Hf106": "O55 2.14, O56 2.24, Cl110 2.31, Cl108 2.33, Cl109 2.38, Cl107 2.73", "Cl107": "H102 1.41, Hf106 2.73"}, "bader_charges_e": {"O55": -1.04, "O56": -1.14, "H102": 0.46, "Hf106": 2.54, "Cl107": -0.48}, "gap_eV": {"r²SCAN+rVV10": 2.42, "HSE06-D3(BJ)": 3.22}, "dipole_e_Å": -0.13}, {"state": "the path's end", "is": "a minimum", "energy_eV": -1.03, "lengths_Å": {"H102–Cl107": 1.31, "Hf106–O55": 2.17, "O56–H102": 2.46, "Hf106–Cl107": 2.79}, "bonded_neighbours_Å": {"O55": "W17 1.75, Hf106 2.17", "O56": "W73 1.81, Hf106 2.11", "H102": "Cl107 1.31", "Hf106": "O56 2.11, O55 2.17, Cl108 2.33, Cl110 2.34, Cl109 2.37, Cl107 2.79", "Cl107": "H102 1.31, Hf106 2.79"}, "bader_charges_e": {"O55": -1.03, "O56": -1.11, "H102": 0.37, "Hf106": 2.55, "Cl107": -0.35}, "gap_eV": {"r²SCAN+rVV10": 2.3, "HSE06-D3(BJ)": 3.11}, "dipole_e_Å": -0.13, "other_bonds_since_the_reactants": "O56–Hf106 formed"}, {"state": "the surface after the step", "is": "a minimum", "lengths_Å": {"Hf106–O55": 2.2}, "bonded_neighbours_Å": {"O55": "W17 1.75, Hf106 2.20", "O56": "W73 1.84, Hf106 1.99", "Hf106": "O56 1.99, O55 2.20, Cl110 2.33, Cl108 2.33, Cl109 2.37"}, "bader_charges_e": {"O55": -1.02, "O56": -1.14, "Hf106": 2.54}, "gap_eV": {"r²SCAN+rVV10": 2.39, "HSE06-D3(BJ)": 3.2}, "band_edges_from_the_vacuum_eV": {"r²SCAN+rVV10": {"highest_filled": -8.29, "lowest_empty": -5.9}, "HSE06-D3(BJ)": {"highest_filled": -8.9, "lowest_empty": -5.7}}, "dipole_e_Å": -0.08, "other_bonds_since_the_reactants": "O56–Hf106 formed"}, {"state": "the leaving gas", "is": "a molecule of HCl", "lengths_Å": {"H102–Cl107": 1.28}, "bonded_neighbours_Å": {"H102": "Cl107 1.28", "Cl107": "H102 1.28"}, "bader_charges_e": {"H102": 0.29, "Cl107": -0.29}, "homo_lumo_gap_eV": {"r²SCAN+rVV10": 7.77, "HSE06-D3(BJ)": 8.29}}], "vibrations_at_its_top": {"method": "r²SCAN+rVV10, harmonic, with imaginary wavenumbers written as negative", "moving_atoms": "H2Cl4HfO2", "zero_point_energy_less_the_reactants_eV": -0.11, "wavenumbers_per_cm": [3328, 1625, 893, 819, 757, 718, 567, 548, 381, 365, 351, 326, 309, 281, 243, 169, 150, 138, 118, 107, 90, 89, 71, 58, 47, 26, -232]}, "positions_Å": {"the saddle": "W17 11.80 0.45 15.58; O55 11.45 1.07 17.19; O56 10.17 3.42 16.57; W73 10.15 3.68 14.74; H102 11.30 4.04 17.18; Hf106 10.25 2.27 18.49; Cl107 12.25 4.10 18.21; Cl108 8.75 3.84 19.34; Cl109 8.72 0.46 18.25; Cl110 11.36 1.59 20.40", "the surface after the step": "W17 11.78 0.46 15.60; O55 11.35 1.07 17.19; O56 10.16 3.45 16.54; W73 10.16 3.70 14.72; Hf106 10.29 2.61 18.34; Cl108 9.04 4.26 19.40; Cl109 8.80 0.81 18.71; Cl110 12.32 2.90 19.44"}}], "other_sorts_that_were_searched": [{"sort": "scission of its Hf–Cl bond", "equation": "HfCl₄ → HfCl₃* + Cl*", "outcome": "In DFT its product fell back, with no barrier."}], "rates": {"about": "Rates are by transition-state theory, from each named method's energies on r²SCAN+rVV10's structures, with a value for each temperature. The spread is the range of the methods' logarithms. rev-vdW-DF2 and optB88-vdW are close kin, so their agreement shows little. Gases are ideal, with their translation, rigid rotation, symmetry number and spin. Calculated vibrations are r²SCAN+rVV10's harmonic ones, of the whole molecule and of the surface's light atoms that it engages. A small imaginary one counts as real, and any under 50 cm⁻¹ is raised to that. Every site is taken to cover 0.2 nm², to match the calculated one, to ignore its neighbours and to trap each molecule that strikes it while it's empty. Desorption follows from that by detailed balance. “At once” marks a constant over kT/h, about 10¹³ s⁻¹, where this theory fails and no spread is given. A reaction's rate is how fast an unreacted site is converted for good, if that were its only reaction. A product can fall back until its by-product leaves, or until a further step uses it up, which is assumed to take a second. Only the time that a site spends unreacted is counted, so a rate can exceed that step's. The rate includes the wait for a molecule, so it can't exceed the collisions, and methods that all reach that limit may still differ on the barrier. Tunnelling, other conformers and a weakly bound molecule's free gliding are left out, so the spread isn't the whole error. These are single steps on an ideal face, and not rates of growth.", "celsius": [150, 250, 350, 450], "gas_pressure_Pa": 10, "log10_collisions_with_a_site_per_second": [4.2, 4.1, 4.1, 4.0], "the_whole_molecule": {"vibrations": "calculated", "entropy_of_adsorption_J_per_mol_K_at_250_C_and_1_bar": -180, "desorption": {"log10_prefactor_per_second_at_250_C": 17.3, "arrhenius_activation_energy_eV_at_250_C": {"r²SCAN+rVV10": 1.2, "rev-vdW-DF2": 0.94, "optB88-vdW": 1.13, "HSE06-D3(BJ)": 1.29, "ωB97M-V": 1.16}, "log10_rate_constant_per_second": {"r²SCAN+rVV10": [3.0, 5.8, 7.6, 8.9], "rev-vdW-DF2": [6.1, 8.3, 9.7, 10.7], "optB88-vdW": [3.8, 6.4, 8.1, 9.4], "HSE06-D3(BJ)": [1.9, 4.9, 6.8, 8.2], "ωB97M-V": [3.5, 6.1, 7.9, 9.2], "spread": [4.2, 3.4, 2.9, 2.5]}}, "log10_share_of_sites_taken_if_it_did_not_react": {"r²SCAN+rVV10": [0.0, -1.7, -3.5, -4.9], "rev-vdW-DF2": [-2.0, -4.2, -5.6, -6.7], "optB88-vdW": [-0.2, -2.3, -4.1, -5.3], "HSE06-D3(BJ)": [0.0, -0.8, -2.8, -4.2], "ωB97M-V": [-0.1, -2.0, -3.8, -5.1], "spread": [2.0, 3.4, 2.8, 2.5]}}, "reactions": [{"equation": "O–H* + HfCl₄ → O–HfCl₃* + HCl", "vibrations": "calculated", "over_its_transition_state_from_the_bound_molecule": {"log10_prefactor_per_second_at_250_C": 12.6, "arrhenius_activation_energy_eV_at_250_C": {"r²SCAN+rVV10": 0.36, "rev-vdW-DF2": 0.31, "optB88-vdW": 0.33, "HSE06-D3(BJ)": 0.41, "ωB97M-V": 0.43}, "log10_rate_constant_per_second": {"r²SCAN+rVV10": [8.4, 9.2, 9.7, 10.1], "rev-vdW-DF2": [8.9, 9.6, 10.1, 10.4], "optB88-vdW": [8.7, 9.5, 10.0, 10.3], "HSE06-D3(BJ)": [7.7, 8.7, 9.3, 9.7], "ωB97M-V": [7.5, 8.5, 9.1, 9.6], "spread": [1.4, 1.1, 1.0, 0.8]}}, "log10_reverse_rate_constant_per_second": {"r²SCAN+rVV10": [10.6, 11.0, 11.2, 11.4], "rev-vdW-DF2": [10.7, 11.0, 11.2, 11.4], "optB88-vdW": [10.4, 10.8, 11.1, 11.3], "HSE06-D3(BJ)": [10.3, 10.7, 11.0, 11.2], "ωB97M-V": [9.4, 10.0, 10.4, 10.7], "spread": [1.3, 1.0, 0.8, 0.7]}, "desorption_of_its_by_product": "at once", "log10_chance_that_a_colliding_molecule_reacts_before_it_leaves": {"r²SCAN+rVV10": [0.0, 0.0, 0.0, 0.0], "rev-vdW-DF2": [0.0, 0.0, -0.2, -0.5], "optB88-vdW": [0.0, 0.0, 0.0, 0.0], "HSE06-D3(BJ)": [0.0, 0.0, 0.0, 0.0], "ωB97M-V": [0.0, 0.0, 0.0, -0.1], "spread": [0.0, 0.0, 0.2, 0.5]}, "log10_rate_per_site_per_second": {"r²SCAN+rVV10": [4.2, 4.1, 4.1, 4.0], "rev-vdW-DF2": [4.2, 4.1, 3.9, 3.6], "optB88-vdW": [4.2, 4.1, 4.1, 4.0], "HSE06-D3(BJ)": [4.2, 4.1, 4.1, 4.0], "ωB97M-V": [4.2, 4.1, 4.0, 3.9], "spread": [0.0, 0.0, 0.2, 0.4]}}]}, "notes_on_the_results": {"doubts": ["D3's coefficients for W switch near these structures, by a step of about 0.12 eV for each such atom, so HSE06-D3(BJ)'s values are less sure."]}, "run_times": ["placing of the adsorbate's starts, by geometry alone: 3 s on 4 vCPUs (AMD EPYC).", "relaxations with a learned potential, and not DFT, 2 runs (110 atoms): 2 to 11 s each on one shared H100.", "anneals by molecular dynamics, and relaxations with a learned potential, and not DFT, 2 runs (108 to 110 atoms): 26 to 49 s each on one shared H100.", "search for poses with the learned potential PET-MAD-S 1.6.0 and D3 (110 atoms): 1,337 s on 16 vCPUs (AMD EPYC).", "r²SCAN+rVV10 relaxation, with the learned potential PET-MAD choosing the steps, 11 runs (105 to 110 atoms): 40 to 595 s each on 16 vCPUs (AMD EPYC).", "r²SCAN+rVV10 single point, with a search for lower electronic states, 11 runs (105 to 110 atoms): 77 to 175 s each on 16 vCPUs (AMD EPYC).", "r²SCAN+rVV10 relaxation of a molecule in the DFT code, with the learned potential PET-MAD choosing the steps, 2 runs (2 to 5 atoms): 18 to 19 s each on 8 vCPUs (AMD EPYC).", "r²SCAN+rVV10 single point of a molecule in the DFT code, with a search for lower electronic states, 2 runs (2 to 5 atoms): 17 to 35 s each on 8 vCPUs (AMD EPYC).", "search for the step's paths with the learned potential PET-MAD and D3(BJ), 2 runs (110 atoms): 2,813 to 5,919 s each on 16 vCPUs (AMD EPYC, Intel Xeon).", "first guesses at the step's saddles with the learned potential PET-MAD and D3(BJ), 2 runs (110 atoms): 289 to 465 s each on 16 vCPUs (AMD EPYC, Intel Xeon).", "searches for saddles and their ends with a learned potential, and not DFT, 6 runs (110 atoms): 9 to 252 s each on one shared H100.", "turning groups about their bonds, with no energies, 2 runs: 3 to 5 s each on 4 vCPUs (AMD EPYC).", "checks of the proposed structures with the learned potential PET-MAD and D3(BJ), 2 runs (110 atoms): 700 to 778 s each on 8 vCPUs (AMD EPYC).", "r²SCAN+rVV10 search for saddles and their ends in the DFT code, with the learned potential PET-MAD choosing the steps, 2 runs (110 atoms): 2,168 to 13,153 s each on 16 vCPUs (AMD EPYC).", "rev-vdW-DF2 single point of a molecule in the DFT code, with a search for lower electronic states, 2 runs (2 to 5 atoms): 19 to 25 s each on 8 vCPUs (AMD EPYC).", "optB88-vdW single point of a molecule in the DFT code, with a search for lower electronic states, 2 runs (2 to 5 atoms): 16 to 25 s each on 8 vCPUs (AMD EPYC).", "HSE06-D3(BJ) single point of a molecule in the DFT code, with a search for lower electronic states, 2 runs (2 to 5 atoms): 17 to 31 s each on 8 vCPUs (AMD EPYC).", "ωB97M-V single point of a molecule in the DFT code, with a search for lower electronic states, 2 runs (2 to 5 atoms): 39 to 54 s each on 8 vCPUs (AMD EPYC).", "rev-vdW-DF2 single point, with a search for lower electronic states, 2 runs (105 to 110 atoms): 42 to 89 s each on 16 vCPUs (AMD EPYC, Intel Xeon).", "optB88-vdW single point, with a search for lower electronic states, 2 runs (105 to 110 atoms): 69 to 80 s each on 16 vCPUs (AMD EPYC, Intel Xeon).", "HSE06-D3(BJ) single point, with a search for lower electronic states, 2 runs (105 to 110 atoms): 18 s each on one H200.", "ωB97M-V single point, with a search for lower electronic states, 2 runs (105 to 110 atoms): 41 to 50 s each on one H200.", "rev-vdW-DF2 single points on 4 structures in the DFT code, with a search for lower electronic states (110 atoms): 380 s on 16 vCPUs (AMD EPYC).", "optB88-vdW single points on 4 structures in the DFT code, with a search for lower electronic states (110 atoms): 396 s on 16 vCPUs (AMD EPYC).", "HSE06-D3(BJ) single points on 4 structures in the DFT code, with a search for lower electronic states (110 atoms): 81 s on one H200.", "ωB97M-V single points on 4 structures in the DFT code, with a search for lower electronic states (110 atoms): 238 s on one H200.", "r²SCAN+rVV10 force constants by finite differences in the DFT code, 7 runs (105 to 110 atoms): 294 to 1,826 s each on 16 vCPUs (AMD EPYC, Intel Xeon).", "r²SCAN+rVV10 force constants by finite differences in the DFT code, 2 runs (2 to 5 atoms): 44 to 127 s each on 8 vCPUs (AMD EPYC)."]}